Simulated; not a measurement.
{"formula": "LaAcIn2Se4", "space_group": "P2/m", "property": "spin–orbit splittings at the band edges", "method": {"name": "r²SCAN with spin–orbit coupling", "program": "dft", "known_error": "In our tests on 11 semiconductors with no atom heavier than tellurium, r²SCAN's split-off energies were typically 5% under the measured ones (in Carrier and Wei, arXiv:cond-mat/0403409), while its gaps are usually too narrow, and its spin splittings have had only one test against measurement (Sakano et al., arXiv:1205.3005)."}, "notes": ["The bands, and so the gap, were made self-consistent with spin–orbit coupling, with no atom moved.", "The crystal has an inversion, which with time reversal keeps every level twofold, so no band's spins are split.", "Coordinates of k are in the reciprocal axes of the conventional cell.", "The remaining notes are on the crystal's structure and ground state.", "The gap in r²SCAN+rVV10 is typically 20 to 30% too narrow, by our tests."], "values": {"r²SCAN_gap_without_the_coupling_eV": 1.31, "r²SCAN_gap_with_the_coupling_eV": 1.3, "valence_top_at": "zone-boundary point k = (0, 0, 0.5)", "conduction_bottom_at": "zone-boundary point k = (0.5, 0.5, −0.5)", "valence_spin_splitting_meV": 0, "valence_spin_splitting_coefficient_α_eV_Å": 0, "conduction_spin_splitting_meV": 0, "conduction_spin_splitting_coefficient_α_eV_Å": 0}, "structure": {"cell": {"a": 7.69, "b": 4.439, "c": 8.01, "beta": 108.66}, "sites": [["La", "1a", 0, 0, 0], ["In", "1f", 0, 0.5, 0.5], ["In", "1g", 0.5, 0, 0.5], ["Ac", "1e", 0.5, 0.5, 0], ["Se", "2m", 0.2514, 0, 0.7771], ["Se", "2n", 0.2325, 0.5, 0.2194]], "relaxed_in": "r²SCAN+rVV10", "starting_structure": "a calculated one from the Alexandria database"}, "ground_state": {"method": "r²SCAN+rVV10", "program": "dft", "energy_above_hull_meV_per_atom": 129, "magnetic_order": "none"}, "notes_on_the_results": {"notes": ["Without the coupling, neither edge is a threefold level that lies clear of the other bands, so no split-off energy is given."]}, "run_times": {"this_property": ["r²SCAN single point, 2 runs (8 atoms): 13 s (36 k-points) and 48 s (144 k-points) on 4 vCPUs (Intel Xeon).", "r²SCAN single point with band energies, 2 runs (8 atoms, 36 k-points): 18 s (bands at 97 k-points) and 23 s (bands at 33 k-points) on 4 vCPUs.", "r²SCAN+SOC single point with band energies (8 atoms, 36 k-points, with a search for the band edges over many further k-points): 4.4 min on 16 vCPUs (Intel Xeon).", "Together these used 77 vCPU-minutes."]}}